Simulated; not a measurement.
{"formula": "ZrCuAu2", "space_group": "Pmmn", "property": "electric field gradients and quadrupole couplings", "method": {"name": "r²SCAN", "program": "dft", "known_error": "These runs use's own PAW data, which differ from the ground state's."}, "notes": ["The gradients are for atoms at rest. Vzz is the tensor's principal value of largest size. A coupling is the size of eQVzz/h, for the isotope's tabulated quadrupole moment Q (Stone, IAEA, INDC(NDS)-0833, 2021).", "Spin–orbit coupling is left out, which can move the gradients at and beside Au. In our tests it moved some heavy elements' by next to nothing, and Bi's in Bi₂Se₃ by over half."], "caution": "Some of these results are doubtful; see the notes after them.", "values": {"sites": {"Zr": {"Vzz_1e21_V_per_m2": 2.19, "asymmetry": 0.07, "isotope": "91Zr", "quadrupole_coupling_size_MHz": 9.3, "highest_NQR_line_MHz": 2.79}, "Cu": {"Vzz_1e21_V_per_m2": 1.61, "asymmetry": 0.97, "isotope": "63Cu", "quadrupole_coupling_size_MHz": 8.57, "highest_NQR_line_MHz": 4.91}, "Au": {"Vzz_1e21_V_per_m2": 8.97, "asymmetry": 0.22, "Vzz_axis": "at 35° to its shortest bond (to Cu)", "isotope": "197Au", "quadrupole_coupling_size_MHz": 119, "highest_NQR_line_MHz": 59.8}}}, "structure": {"origin_choice": 2, "cell": {"a": 4.728, "b": 6.088, "c": 4.744}, "sites": [["Zr", "2a", 0.25, 0.25, 0.1636], ["Cu", "2b", 0.25, 0.75, 0.1809], ["Au", "4e", 0.25, 0.5089, 0.6772]], "relaxed_in": "r²SCAN", "starting_structure": "a calculated one from the Alexandria database"}, "ground_state": {"method": "r²SCAN", "program": "dft", "energy_above_hull_meV_per_atom": 46, "magnetic_order": "none"}, "notes_on_the_results": {"notes": ["By Löwdin's projections in the DFT code, Au's d orbitals hold 9.59 electrons, and dxy + dx²−y² − (dxz + dyz)/2 − dz² is −0.02, with z along the axis of Vzz. These counts move charge from anions to cations, so they compare only between sites with like neighbours, and to about 0.03 electron. A positive imbalance makes Vzz more positive, but uneven p orbitals, which aren't counted, often outweigh it.", "The gradient at Au is less sure than the known error says. Those of linear gold(I) were 11 to 38% too small, and those of square-planar gold(III) up to 1.9 mm/s off, most of all where the measured one is near zero.", "At Zr and Cu, a coarser mesh of k-points may change the gradient by up to a quarter, or by 0.04 × 10²¹ V/m² where it is small.", "Where the asymmetry is near 1, Vzz's sign and axis say little."]}, "run_times": {"this_property": ["r²SCAN single point with electric field gradients (8 atoms, 2,860 k-points): 1.9 min on 4 vCPUs (Intel Xeon).", "r²SCAN single point with electric field gradients on a coarser k-mesh as a check (8 atoms, 1,400 k-points): 51 s on 4 vCPUs (Intel Xeon).", "r²SCAN single point (8 atoms, 640 k-points): 43 s on 4 vCPUs (AMD EPYC).", "Together these used 14 vCPU-minutes."]}}